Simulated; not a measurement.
{"formula": "TlAcMnSe3", "space_group": "P2_1/m", "property": "orbital make-up of the electronic states", "method": {"name": "r²SCAN+rVV10, with Löwdin's projections of the states", "program": "our DFT code", "known_error": "In our tests on 61 crystals, our DFT code and VASP agreed within 0.05 eV on a centre and 1 point on a share nine times in ten, but another choice of orbitals often changes a share by 10 to 60% of itself, and typically moves a centre by 0.1 eV, or by 0.3 for an early metal's d and 0.7 for a metal's p."}, "notes": ["Our DFT code projects the states on free atoms' orbitals, made orthogonal by Löwdin's method, and our own script averages over energy, so counts and shares are approximate.", "A shell's centre is the mean energy of the middle 80% of its filled states, over all its element's atoms, and its marks are the means around their 10% and 90% points. Its count includes its share of the bonds, so a formally empty shell has one too.", "Energies are from the valence-band top, and states are counted down to −12 eV, or −17 for Tl 6s, Tl 6p, Ac 6d and Se 4p. A shell may have gaps between its marks, so its centre is a mean and needn't be a level. Weight in a distant band can pull a mark far out, and the centre too.", "The shares of the highest filled and the lowest empty state are means over any states that are degenerate with them. Those within 0.3 eV can differ, since a flatter band nearby can outweigh that state.", "The rest of the states lies in shells that aren't named, such as most elements' outer s, or in no orbital, as between the atoms. Most metals' empty p shells aren't projected on, so their neighbours' counts and shares take in part of that weight.", "The d shell of Ac is wide enough to take in part of the neighbours' states, so its weight in the filled states can be too high.", "The f shell of Ac is empty in the free atom, so its count is mixed in from other states, and its weight in the filled states depends much on the projection.", "r²SCAN puts the empty f levels of Ac too low, so their share of the lowest empty states can be too high.", "These states are calculated without spin–orbit coupling, which would split Se 4p and Tl 6p.", "The remaining notes are on the crystal's structure and ground state.", "Without a U, the gap in r²SCAN+rVV10 of a compound with moments on an open d shell can be several times too narrow.", "r²SCAN+rVV10 can choose the wrong magnetic order, or give one to a crystal that really has none."], "structure": {"cell": {"a": 9.241, "b": 4.423, "c": 9.525, "beta": 98.67}, "sites": [["Tl", "2e", 0.1712, 0.25, 0.2024], ["Mn", "2e", 0.0774, 0.25, 0.593], ["Ac", "2e", 0.6557, 0.25, 0.1633], ["Se", "2e", 0.1141, 0.25, 0.8584], ["Se", "2e", 0.5761, 0.25, 0.8377], ["Se", "2e", 0.813, 0.25, 0.4872]], "relaxed_in": "r²SCAN+rVV10", "starting_structure": "a calculated one from the Alexandria database"}, "values": {"filled_shells": {"Tl 6s": {"electrons_per_atom": 1.9, "centre_eV": -4.2, "lower_mark_eV": -5.3, "upper_mark_eV": -0.8}, "Tl 6p": {"electrons_per_atom": 0.9, "centre_eV": null, "lower_mark_eV": null, "upper_mark_eV": -1.1}, "Mn 3d": {"electrons_per_atom": 5.4, "centre_eV": -2.79, "lower_mark_eV": -3.9, "upper_mark_eV": -0.9}, "Ac 6d": {"electrons_per_atom": 1.8, "centre_eV": null, "lower_mark_eV": null, "upper_mark_eV": -1.0}, "Ac 5f": {"electrons_per_atom": 0.5, "centre_eV": -2.28, "lower_mark_eV": -9.5, "upper_mark_eV": -0.5}, "Se 4p": {"electrons_per_atom": 4.7, "centre_eV": -1.98, "lower_mark_eV": -4.1, "upper_mark_eV": -0.7}}, "shares_within_0.3_eV_of_the_valence_band_top_percent": {"Se 4p": 65, "Mn 3d": 20, "Tl 6s": 6, "Ac 5f": 3, "Tl 6p": 2, "Ac 6d": 1, "the rest": 2}, "shares_within_0.3_eV_of_the_conduction_band_bottom_percent": {"Mn 3d": 54, "Ac 6d": 20, "Tl 6p": 8, "Se 4p": 6, "Ac 5f": 3, "the rest": 9}, "shares_of_the_highest_filled_state_percent": {"Se 4p": 68, "Mn 3d": 21, "Tl 6s": 7, "Ac 5f": 2, "Ac 6d": 1, "the rest": 2}, "shares_of_the_lowest_empty_state_percent": {"Mn 3d": 44, "Ac 6d": 36, "Se 4p": 6, "Tl 6p": 5, "Ac 5f": 1, "the rest": 9}}, "ground_state": {"method": "r²SCAN+rVV10", "program": "our DFT code", "energy_above_hull_meV_per_atom": 75, "magnetic_order": "antiferromagnetic"}, "notes_on_the_results": {"notes": ["Part of Tl 6p lies far down, among the s bands, which pull its lower mark down to −12.2 eV, and can pull its centre too, which comes out at −3.68 eV, so neither is given as a value.", "Part of Ac 6d lies far down, among the s bands, which pull its lower mark down to −12.0 eV, and can pull its centre too, which comes out at −3.38 eV, so neither is given as a value."]}, "run_times": {"this_property": ["Our DFT code, r²SCAN+rVV10 single point with density of states (12 atoms, 54 k-points, 468-point k-mesh for the density of states, spin-polarised): 3.0 min on 16 vCPUs (Intel Xeon)."]}}